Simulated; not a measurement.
{"formula": "RbKAs2P", "space_group": "Fmmm", "property": "relaxed structure and formation energy", "method": {"name": "r²SCAN+rVV10", "program": "dft"}, "notes": ["A learned potential took the relaxation's first steps, and DFT finished it. No distortion of lower symmetry was looked for, except any that an order of spins or orbitals brings, so the crystal may be unstable against one.", "The hull is built from a list of measured and predicted phases of these elements, in the same method. Most of those were relaxed by a learned potential and then loosely by DFT, which in a few left the potential's cell as it was.", "Our list of phases has no other structure of this formula, so none was compared."], "caution": "Some of these results are doubtful; see the notes after them.", "structure": {"cell": {"a": 8.987, "b": 9.807, "c": 14.336}, "sites": [["Rb", "8h", 0, 0.23, 0], ["K", "8f", 0.25, 0.25, 0.25], ["As", "16n", 0.2193, 0, 0.4164], ["P", "8i", 0, 0, 0.3368]], "relaxed_in": "r²SCAN+rVV10", "before_relaxation": {"source": "a calculated one from the Open Quantum Materials Database", "space_group": "Fmmm", "cell": {"a": 9.171, "b": 9.969, "c": 14.725}, "sites": [["Rb", "8h", 0, 0.2332, 0], ["K", "8f", 0.25, 0.25, 0.25], ["As", "16n", 0.2178, 0, 0.4175], ["P", "8i", 0, 0, 0.3393]]}}, "values": {"formation_energy_eV_per_atom": -0.521, "energy_above_hull_meV_per_atom": 23, "cohesive_energy_eV_per_atom": 2.81, "band_gap_eV": 0.64, "gap_is_direct": true, "least_direct_gap_eV": 0.64, "density_g_per_cm3": 3.21, "volume_Å3_per_atom": 31.59, "magnetic_order": "none", "dimensions_of_bonding": 3, "is_polar": false, "nearest_neighbours_Å": {"As–P": 2.28, "K–As": 3.43, "Rb–As": 3.51}, "neighbours": {"Rb": "8 As (4 at 3.51 and 4 at 3.59 Å) and 2 P at 3.53 Å", "K": "4 As at 3.43 Å and 4 P at 3.55 Å", "As": "1 P at 2.28 Å, 1 As at 2.40 Å (P–As–As 120°), 2 K at 3.43 Å and 4 Rb (2 at 3.51 and 2 at 3.59 Å)", "P": "2 As at 2.28 Å (120° apart), 2 Rb at 3.53 Å and 4 K at 3.55 Å"}, "lowest_mixture_of_other_formulas": [{"formula": "Rb2As3", "space_group": "Fmmm", "share_of_atoms": 0.5, "formation_energy_eV_per_atom": -0.538, "structure_is_from": "the Materials Project"}, {"formula": "K2P3", "space_group": "Fddd", "share_of_atoms": 0.333, "formation_energy_eV_per_atom": -0.56, "structure_is_from": "the Materials Project"}, {"formula": "K2As3", "space_group": "Fmmm", "share_of_atoms": 0.167, "formation_energy_eV_per_atom": -0.531, "structure_is_by_analogy": true}], "energy_above_that_mixture_meV_per_atom": 23}, "notes_on_the_results": {"notes": ["With a gap as narrow as this crystal's, r²SCAN+rVV10 can put the wrong valley lowest, as it does in Ge.", "The formation energy is relative to bcc Rb, bcc K, grey As and black P (measured enthalpies usually start from red P or else from white P, which lies higher).", "No moments survive from a start with parallel spins.", "The band gap is direct, at the zone-boundary point k = (0, 1, 0). Here k is in the reciprocal axes of the conventional cell.", "At its size, the gap in r²SCAN+rVV10 is typically 20 to 40% too narrow, by our tests, and can be under half the real one."], "on_the_method": {"known_error": "On compounds with a large volume per atom in our tests, it missed measured formation enthalpies by 0.06 eV per atom and volumes by 1.7% on average. Its competing phases and elements may have used any of our builds. Put on one zero, their energies agreed within 0.13 meV per atom in nine of ten, but about one magnetic run in fifty ended in another state."}}, "run_times": {"relaxation_and_ground_state": ["The learned potential PET-MAD, first guess at the structure, which DFT may not use (10 atoms): 11 s on 4 vCPUs (Intel Xeon).", "r²SCAN+rVV10 single point, 2 runs (10 atoms): 19 s (147 k-points) and 25 s (32 k-points, spin-polarised) on 4 vCPUs (Intel Xeon).", "r²SCAN+rVV10 relaxation (10 atoms, 75 k-points, 5 steps): 12 s on 16 vCPUs (Intel Xeon).", "r²SCAN+rVV10 single point with band energies (10 atoms, 75 k-points, bands at 72 k-points): 8 s on 16 vCPUs (Intel Xeon).", "r²SCAN+rVV10 single point with band energies, 3 runs (10 atoms, 75 k-points): from 19 s (bands at 10 k-points) to 21 s (bands at 17 k-points) on 4 vCPUs (Intel Xeon), summing to 60 s.", "Together these used 13 vCPU-minutes."]}}